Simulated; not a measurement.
{"step": "CCCC* → CCC* + C*", "face": "Ir(111)", "about": "Part of a survey of atoms and small clusters of C, B, Si and P, some with N or O, which a precursor or co-reactant might leave in the thermal atomic layer deposition of Ir on itself. The slab was cut from the crystal at rev-vdW-DF2's lattice (a = 3.859 Å), and is 11.1 Å thick, with its lowest 67% of atoms held. In rev-vdW-DF2's tests of this slab with Cl, CO and an adatom, a finer k-mesh than the energies' moved an energy of adsorption by up to 0.02 eV (1.0%), a wider cell (where the site was the same) by 0.05 eV (2.3%), and more held layers by 0.06 eV (2.9%), where the percentages are of those energies' mean size.", "method": "Plane-wave PAW DFT in our DFT code. rev-vdW-DF2 made the structures and vibrations, from starts that learned potentials proposed, and r²SCAN+rVV10, optB88-vdW and RPBE are single points on those structures. optB88-vdW is close kin to rev-vdW-DF2, so their agreement shows little, and RPBE has no dispersion, so it binds large fragments too weakly. A star marks what is adsorbed. Each fragment is alone in its cell on a clean face, where a film that grows is crowded and rough. Energies are electronic, with no zero-point energy unless they say so. The slab is Ir96, with its lowest 64 atoms held, in a cell of 1.03 nm² by 27.5 Å, with a dipole correction. Its k-mesh is 2×2 shifted for structures and 3×3 shifted for energies, which are extrapolated from a Gaussian smearing of 0.2 eV. Each energy had a search for lower electronic states. rev-vdW-DF2's also tested for a magnet, and the other methods have spin only where it found one. Wavenumbers are with the slab held still, so by the reduced mass the stretch of a bond to one of its atoms is too low, by up to about half where that atom is much the lighter. Reactants and products are each at their lowest found, and apart, from runs that aren't among those timed here. Atoms count as bonded within 1.22 times the sum of their covalent radii plus 0.1 Å, and hollows of different stacking aren't told apart.", "search": "The learned potential PET-MAD began 18 scans and 40 guesses with the bonds half made, and refined the lowest, which it also tried at 24 other places. Another learned potential climbed from 32 copies of the lowest tops. DFT tried 3 of the lowest paths, and a lower one may exist. Moves between sites and conformers are taken to be faster than the step. One calculator jumped between all these structures, which is the likely cause of any warning on its trajectory's energy.", "known_errors": ["Against 15 barriers of small molecules on Ru, Rh, Ir and NiAl, derived from measurements (three are those of functionals that match molecular beams, one of them RPBE), the mean absolute error was 0.41 eV (46% of the mean size) in rev-vdW-DF2, 0.50 (55%) in r²SCAN+rVV10, 0.35 (39%) in optB88-vdW and 0.16 (18%) in RPBE. On average rev-vdW-DF2 put the 7 from the gas 0.56 eV (77%) too low, the 5 splittings on the surface 0.29 eV (31%) too low and the 3 recombinations 0.28 eV (22%) too high. In rev-vdW-DF2, 29 differences between them of over 0.2 eV (0.87 on average) were 58% off, and 86% had the right sign. So rev-vdW-DF2 missed our pass mark (0.2 eV and 25%, with differences under 50% off and 85% right in sign). RPBE met it. Trends between faces are barely tested. No measured case had a halogen, a precursor or a large ligand, or was on Mo or a silicide.", "No measured case had B, Si, P, a bare cluster or a C–C scission, and the error in an energy of formation grows with each atom.", "A random 162 steps were searched again on PET-MAD alone, about three times as hard and from another seed. In rev-vdW-DF2 its top was over 0.1 eV lower (about 14% of a typical barrier) in 24, and that much higher in 11. Only 10 of the lower ones were converged saddles that lead to the products, and those were at most 0.5 eV lower.", "As a test of the program alone, VASP made r²SCAN+rVV10 single points on the same structures for 1099 steps of smaller fragments without spin. Its barriers differed from our DFT code's by a mean 0.004 eV (0.6% of their mean size), and by at most 0.03."], "outcome": "The top is a saddle that was converged on DFT's forces, with a negative curvature along its mode. DFT relaxations from its two sides gave the structures before and after it. Those could stop at 0.05 eV/Å, so either may be a shelf and no true minimum.", "top_above_the_reactants_eV": {"rev-vdW-DF2": 1.07, "r²SCAN+rVV10": 1.05, "optB88-vdW": 1.16, "RPBE": 1.1, "range": "0.11 eV, 10% of their mean size (0.11 eV without RPBE)"}, "reaction_energy_eV": {"rev-vdW-DF2": -0.44, "r²SCAN+rVV10": -0.58, "optB88-vdW": -0.32, "RPBE": -0.37, "range": "0.26 eV, 61% of their mean size (0.26 eV without RPBE)", "signs": "agree"}, "rates": {"about": "By transition-state theory, at kT/h over the highest in free energy of the top and the two sides, with no tunnelling, diffusion or count of equivalent paths. Where two fragments meet, a constant is per site, and is to be multiplied by both coverages. The adsorbate's atoms vibrate harmonically on a rigid slab, with imaginary modes and those under 50 cm⁻¹ raised to that, which understates the entropy of what is loosely bound.", "°C": [200, 300, 400], "forward": {"rev-vdW-DF2_zero_point_change_to_the_top_eV": -0.08, "rev-vdW-DF2_prefactor_over_the_top_at_300_°C_per_s": "9.2e+12", "log10_rate_constant_per_s": {"rev-vdW-DF2": [2.4, 4.3, 5.6], "r²SCAN+rVV10": [2.6, 4.4, 5.8], "optB88-vdW": [1.3, 3.4, 4.9], "RPBE": [2.0, 3.9, 5.3], "range": [1.3, 1.0, 0.9], "range_without_RPBE": [1.3, 1.0, 0.9]}}, "backward": {"rev-vdW-DF2_zero_point_change_to_the_top_eV": -0.03, "rev-vdW-DF2_prefactor_over_the_top_at_300_°C_per_s": "1.1e+13", "log10_rate_constant_per_s": {"rev-vdW-DF2": [-2.8, 0.0, 2.0], "r²SCAN+rVV10": [-4.1, -1.0, 1.1], "optB88-vdW": [-2.5, 0.2, 2.2], "RPBE": [-2.4, 0.3, 2.2], "range": [1.7, 1.3, 1.1], "range_without_RPBE": [1.6, 1.2, 1.1]}}}, "in_rev-vdW-DF2": {"apart": {"CCCC*": "C to 3 Ir (×2); C to 1 Ir (×2)", "C*": "C to 3 Ir", "CCC*": "C to 3 Ir (×2); C to 1 Ir"}, "along_the_path": {"before": {"eV_against_the_top_on_the_structures_mesh": -0.52, "parting_C3–C4_Å": 1.48, "bonded": "C to 3 Ir (×2); C to 2 Ir (×2)"}, "top": {"eV_against_the_top_on_the_structures_mesh": 0.0, "parting_C3–C4_Å": 2.05, "bonded": "C to 3 Ir (×2); C to 2 Ir (×2)"}, "after": {"eV_against_the_top_on_the_structures_mesh": -0.82, "parting_C3–C4_Å": 3.38, "bonded": "C to 3 Ir (×2); C to 2 Ir (×2)"}}, "at_the_top": {"bonds_to_the_slab_Å": {"C1–Ir(s)": [1.91, 2.23, 2.32], "C2–Ir(s)": [2.16, 2.21], "C3–Ir(s)": [2.01, 2.24], "C4–Ir(s)": [1.94, 2.03, 2.03]}, "own_bonds_Å": {"C1–C2": 1.35, "C2–C3": 1.4}, "bader_charge_e": -1.04, "bader_charges_e": {"C1": -0.26, "C2": -0.26, "C3": -0.12, "C4": -0.4}, "work_function_eV": {"clean": 5.75, "with_it": 5.67}, "d_band_centre_of_the_bonded_atoms_when_clean_eV": -2.13, "largest_move_of_a_slab_atom_Å": 0.2, "wavenumbers_cm-1": "394i 229 259 309 394 403 478 499 531 591 1018 1493", "structure_Å": "C1 0.00 0.00 1.47; C2 1.10 -0.72 1.76; C3 1.76 -1.96 1.68; C4 0.45 -3.45 1.20; Ir(s) 0.24 -1.80 0.04; Ir(s) -1.22 0.60 0.13; Ir(s) 1.68 0.57 0.12; Ir(s) 3.08 -1.92 0.16; Ir(s) -1.09 -4.22 0.13; Ir(s) 1.73 -4.30 0.01"}}, "run_times": ["a search for a fragment's poses with the learned potential PET-MAD (100 atoms): 511 s on 16 vCPUs (Intel Xeon).", "a search for a step's saddles with the learned potential PET-MAD (100 atoms): 1,133 s on 16 vCPUs (AMD EPYC).", "rev-vdW-DF2 search for a saddle and its ends in our DFT code, with the learned potential PET-MAD choosing the steps (100 atoms): 2,675 s on 16 vCPUs (Intel Xeon).", "rev-vdW-DF2 relaxation of a slab in our DFT code (96 atoms): 58 s on 16 vCPUs (AMD EPYC).", "rev-vdW-DF2 single point on a slab in our DFT code, with a search for lower electronic states, 3 runs (96 to 100 atoms): 30 to 943 s each on 16 vCPUs (AMD EPYC, Intel Xeon).", "r²SCAN+rVV10 single point on a slab in our DFT code, with a search for lower electronic states, 2 runs (96 to 100 atoms): 206 to 330 s each on 16 vCPUs (AMD EPYC).", "optB88-vdW single point on a slab in our DFT code, with a search for lower electronic states, 2 runs (96 to 100 atoms): 52 to 206 s each on 16 vCPUs (AMD EPYC, Intel Xeon).", "RPBE single point on a slab in our DFT code, with a search for lower electronic states, 2 runs (96 to 100 atoms): 39 to 74 s each on 16 vCPUs (AMD EPYC).", "searches for saddles and their ends with a learned potential, and not DFT (100 atoms): 19 s on one shared H100.", "rev-vdW-DF2 force constants of an adsorbate by finite differences in our DFT code (100 atoms): 621 s on 16 vCPUs (AMD EPYC)."]}